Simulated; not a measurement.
{"property": "binding of a point defect to a dislocation", "host": "SiC", "host_structure": "4H", "dislocation": "basal 30° Shockley partial", "burgers_vector": "1/3⟨1-100⟩, 1.78 Å long", "line": "⟨11-20⟩", "glide_plane": "(0001)", "core": "C core", "form": "glide set, with its core atoms paired along the line", "defect": "Mg in place of Si", "series": ["Substitutes for Si, and its vacancy, at the basal 30° Shockley partial (C core) in 4H-SiC, by defect", "Mg in place of Si at the dislocations of 4H-SiC, by dislocation"], "definition": "The defect's energy in the perfect crystal less that at its best place found at the core, each over the same cell without it, so that a positive value means attraction. The defect is defined by the atoms added and removed, and may take any shape. The main value has the Fermi level at the middle of each method's own gap, and on each side the charge that HSE06 makes stable there, among those found. The cores' own bands keep their filling.", "cell": "A periodic cell of 896 atoms, 12.3 Å long along the line, has two straight dislocations of opposite sign, joined by a ribbon of single Shockley stacking fault. Each lies 17 Å from the nearest other, and the cell was strained to cancel its mean stress, except along the line. The two cores are chemically unlike. One dislocation takes the defect.", "method": "Plane-wave PAW DFT in our DFT code, at 0 K, with no vibrations or spin–orbit coupling. Every run has a cutoff of 330 eV (the middle of its fade, and below the program's default for many elements) and Gaussian smearing of 0.01 eV. r²SCAN relaxed the structures, at its own lattice. The values in HSE06 and a dielectric-dependent r²SCAN hybrid (15.1% exact exchange, which is 1/ε∞ in r²SCAN) are single points on those. Each supercell's energy follows our DFT code's search for lower electronic states, magnetic ones included. The reference is a perfect supercell of 896 atoms with the same length along the line. Forces are under 0.02 eV/Å, at the k-point (¼, ¼, ¼). Charged cells have Kumagai and Oba's correction, with r²SCAN's static permittivity (a mean of 10.0), and the two cells are aligned by the potential at the atoms farthest from the cores. A charge counts only where our own test finds its carriers bound to the defect, and not spread through the cell or along a core. A carrier that only a hybrid's own relaxation would trap is missed.", "search": "At the core the learned potential PET-MAD made 68 relaxations, from unlike sites and from random leaps. At each charge of the main search another learned potential relaxed 48 starts. DFT relaxed 25 structures: the lowest of those and some sites picked for their strain or bonding, and at other charges its own lowest and some with a bond opened. The perfect crystal was searched likewise, with 12 in DFT.", "known_errors": "This kind of calculation missed its small check against measurements. In Si, r²SCAN binds neutral O 44% and neutral B 90% more strongly than measured, and neutral Au 53% more weakly, though measurements average over sites. A weaker check of sites, mostly against images of nitride alloys, passed with 9 of 10: in eight cases in GaN, AlN and diamond (four from one experiment) r²SCAN puts the solute on the observed side of the core, as its size alone would, and in GaN it picks the dislocation that gathers more Al, but not the one that gathers more Mg. Binding energies in other hosts, and the charge levels, are unchecked. In 15 repeats, a cell with 1.8 times the atoms changed r²SCAN's binding by 0.025 eV (3%) on average, and by up to 0.08 eV (20%) for a charged dopant in GaAs. In 5, a longer line changed it by 0.016 eV (1%) on average. In 29 random cases, two searches from different seeds, one twice as wide and neither with exchanges of atoms, gave main values within 0.05 eV in 25. For a vacancy and an interstitial in SiC they differed by 0.6 and 0.7 eV (19 and 66%). In 6 cases the energy at some charge differed by over 0.1 eV, so the other charges and the levels are less sure. On 67 bindings in 14 semiconductors, r²SCAN in VASP differed by 0.024 eV (2%) on average, and at most by 0.18 eV (43%), for Cu in InP. That leaves out five in which VASP ended in another spin state, and those in which it gave no value. In 58 tests of r²SCAN, PBEsol and RPBE on small cells, these settings gave forces within 0.5% of those at 600 eV with the default cores.", "charge": {"at_the_core": -1, "in_the_perfect_crystal": -2}, "binding_energy_eV": {"r²SCAN": 0.93, "HSE06": 1.03, "dielectric-dependent r²SCAN hybrid": 1.01}, "agreement": "All find attraction. They span 0.10 eV, or 10% of their mean size.", "by_charge": {"+2": {"r²SCAN at the core": "changes the other dislocation's bonds, probably by passing carriers to it", "r²SCAN in the perfect crystal": "leaves holes in a band"}, "+1": {"r²SCAN at the core": "changes the other dislocation's bonds, probably by passing carriers to it", "r²SCAN in the perfect crystal": "4 C at 2.11–2.14 Å, 3.0 μB"}, "0": {"r²SCAN at the core": "4 C at 2.11–2.24 Å, 0.0 μB", "r²SCAN in the perfect crystal": "4 C at 2.06–2.14 Å, 2.0 μB", "binding_eV": {"r²SCAN": 1.55, "HSE06": 1.66}}, "−1": {"r²SCAN at the core": "4 C at 2.07–2.27 Å, 1.0 μB", "r²SCAN in the perfect crystal": "4 C at 2.07–2.16 Å, 1.0 μB", "binding_eV": {"r²SCAN": 1.34, "HSE06": 1.45}}, "−2": {"r²SCAN at the core": "4 C at 2.07–2.15 Å, 0.0 μB", "r²SCAN in the perfect crystal": "4 C at 2.08–2.10 Å, 0.0 μB", "binding_eV": {"r²SCAN": 0.76, "HSE06": 0.76}}}, "charge_levels": {"about": "Transitions between the charges that count, in eV above the perfect crystal's valence edge, so with no shallow, hydrogen-like ones. HSE06 has only the charges that r²SCAN makes stable, or nearly so, in or near its gap, at the core or in the crystal. The core's are given only within the window in which the clean core stays neutral, as judged by the clean array's bands and by opening a bond to trap two carriers. Here it's narrowed by a deeper trap, which separate runs found by relaxing a guest's charged form without the guest.", "r²SCAN": {"crystal's_gap": 2.61, "in_the_perfect_crystal": {"+1/0": 0.06, "0/−1": 0.43, "−1/−2": 0.89}, "window": [0.44, 1.7], "at_the_core": {"0/−1": 0.63, "−1/−2": 1.47}, "binding_eV_with_the_Fermi_level_at_the_window's_ends": [1.54, 0.76]}, "HSE06": {"crystal's_gap": 3.14, "in_the_perfect_crystal": {"+1/0": 0.32, "0/−1": 0.68, "−1/−2": 1.15}, "window": [0.46, 2.39], "at_the_core": {"0/−1": 0.88, "−1/−2": 1.84}, "binding_eV_with_the_Fermi_level_at_the_window's_ends": [1.66, 0.76]}}, "by_place": {"about": "r²SCAN's binding at each unlike place that it relaxed, with the charge 0 there and in the perfect crystal. It leaves out 4 where the defect didn't hold that charge or the other dislocation changed, which may be lower. The crystal has hexagonal and cubic sites, and the reference is the lower, so a place of the other sort includes their difference.", "columns": ["x from the core's middle (Å)", "y", "the clean site's volume (% over the crystal's)", "nearest atoms", "binding (eV)"], "rows": [[1.4, 0.2, 11.6, "4 C at 2.11–2.24 Å, with 0 μB, for 2 in the crystal", 1.55], [-1.6, 0.3, 9.1, "4 C at 2.07–2.25 Å, with 0 μB, for 2 in the crystal", 1.3], [1.6, 0.3, 1.2, "4 C at 2.08–2.13 Å, with 0 μB, for 2 in the crystal", 0.27], [-4.4, 0.4, -3.1, "4 C at 2.07–2.11 Å", -0.03]]}, "structures_in_r²SCAN": {"about": "Of the main states. Atoms are given in Å from the guest, with z along the line, and at the core y normal to (0001). The crystal's nearest neighbours are 1.89 Å apart. A Löwdin charge depends on its basis, and suits only a comparison of the two places.", "clean_core": {"period_ang": 6.16, "in_6.16_ang_of_line": {"rings_of_3_4_5_or_7_atoms": {"5": 3}, "atoms_without_their_four_usual_neighbours": {"C bonded to 1 C and 3 Si": 2}}, "shortest_and_longest_bonds_ang": {"Si–C": [1.81, 1.98], "C–C": [1.74, 1.74]}, "least_and_greatest_bond_angle_deg": [89, 128]}, "at_the_core": {"ang_from_the_core's_middle": 1.5, "side": "level with its middle", "clean_site's_Voronoi_volume_percent_over_the_crystal's": 11.6, "clean_site's_neighbours": {"C": 4}, "electron's_potential_energy_at_the_clean_site_over_the_far_atoms'_eV": -0.25, "nearest_atoms": "4 C at 2.07–2.27 Å", "ang_off_its_site": 0.14, "host_atoms_that_moved_over_0.3_bonds": 0, "Lowdin_charge_e": 1.55, "moment_added_to_the_cell_muB": 1.0, "guest's_Hirshfeld_moment_muB": 0.05, "charge_correction_eV": 0.07, "atoms": ["Mg 0.00 0.00 0.00", "C 1.05 -0.65 -1.66", "C -0.17 2.06 -0.35", "C 1.11 -0.73 1.68", "C -1.66 -0.87 1.27", "Si 0.76 2.53 1.19", "Si -1.47 -2.59 0.49", "Si 0.12 -0.03 3.03", "Si 1.13 -2.46 -1.38", "Si 2.74 0.01 1.46", "Si 0.19 0.00 -3.15", "Si 2.73 0.03 -1.63", "Si -3.15 0.04 0.72", "Si -1.94 2.52 -0.57", "Si 0.77 2.56 -1.84", "Si 1.16 -2.54 1.74", "C -1.54 -0.82 2.84", "C -0.11 1.87 2.75", "C -0.65 -3.06 -1.19"]}, "in_the_perfect_crystal": {"nearest_atoms": "4 C at 2.08–2.10 Å", "ang_off_its_site": 0.03, "host_atoms_that_moved_over_0.3_bonds": 0, "Lowdin_charge_e": 1.58, "moment_added_to_the_cell_muB": 0.0, "charge_correction_eV": 0.28, "atoms": ["Mg 0.00 0.00 0.00", "C 0.99 -0.67 -1.70", "C 0.99 -0.67 1.70", "C -1.98 -0.67 0.00", "C 0.00 2.10 0.00", "Si -1.80 -2.47 0.00", "Si 0.90 -2.47 -1.56", "Si 0.90 -2.47 1.56", "Si 0.03 0.01 -3.07", "Si 0.03 0.01 3.07", "Si -2.68 0.01 -1.52", "Si -2.68 0.01 1.52", "Si 2.66 0.01 -1.56", "Si 2.66 0.01 1.56", "Si -0.88 2.56 -1.52", "Si -0.88 2.56 1.52", "Si 1.76 2.56 0.00", "C 0.00 -3.11 0.00"]}}, "run_times": ["r²SCAN relaxation of the host alone in the dipole's cell, with a search for lower electronic states, in our DFT code (896 atoms): 552 s on 32 vCPUs (AMD EPYC).", "a search of a defect's sites and shapes, with the learned potential PET-MAD, 2 runs (896 atoms): 178 to 252 s each on 16 vCPUs (Intel Xeon).", "r²SCAN relaxation of the defect in the dipole's cell, with a search for lower electronic states, in our DFT code, 25 runs (896 atoms): 36 to 301 s each on one H100.", "relaxations with a learned potential, and not DFT, 10 runs (896 atoms): 7 to 15 s each on one shared H100.", "HSE06 single point of the defect in the dipole's cell, with a search for lower electronic states, in our DFT code, 3 runs (896 atoms): 70 to 75 s each on one H100.", "HSE06 single point of the host alone in the dipole's cell, with a search for lower electronic states, in our DFT code (896 atoms): 57 s on one H200.", "r²SCAN relaxation of carriers that the clean core traps, in the dipole's cell, with a search for lower electronic states, in our DFT code, 2 runs (896 atoms): 652 to 792 s each on 32 vCPUs (AMD EPYC).", "HSE06 single point of carriers that the clean core traps, in the dipole's cell, with a search for lower electronic states, in our DFT code (896 atoms): 57 s on one H200.", "dielectric-dependent r²SCAN hybrid single point of the defect in the dipole's cell, with a search for lower electronic states, in our DFT code (896 atoms): 92 s on one H100.", "dielectric-dependent r²SCAN hybrid single point of the host alone in the dipole's cell, with a search for lower electronic states, in our DFT code (896 atoms): 78 s on one H200.", "r²SCAN relaxation of the host alone in the perfect supercell, with a search for lower electronic states, in our DFT code (896 atoms): 455 s on 32 vCPUs (AMD EPYC).", "r²SCAN relaxation of the defect in the perfect supercell, with a search for lower electronic states, in our DFT code, 12 runs (896 atoms): 34 to 203 s each on one H100.", "HSE06 single point of the defect in the perfect supercell, with a search for lower electronic states, in our DFT code, 4 runs (896 atoms): 72 to 100 s each on one H100.", "HSE06 single point of the host alone in the perfect supercell, with a search for lower electronic states, in our DFT code (896 atoms): 61 s on one H200.", "dielectric-dependent r²SCAN hybrid single point of the defect in the perfect supercell, with a search for lower electronic states, in our DFT code (896 atoms): 91 s on one H100.", "dielectric-dependent r²SCAN hybrid single point of the host alone in the perfect supercell, with a search for lower electronic states, in our DFT code (896 atoms): 88 s on one H100."]}